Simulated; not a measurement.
{"formula": "RbHg(OCN)3", "space_group": "Pnma", "property": "band gap", "method": {"name": "HSE06, without phonons or spin–orbit coupling, but for the values that name the coupling", "program": "dft", "known_error": "In our tests on crystals other than halides to which it gave 4 to 6 eV, HSE06 missed 14 measured band gaps by 0.4 eV on average, nearly always too narrow, and 28 edges of absorption by as much, either way."}, "notes": ["HSE06's band edges were sought on its k-mesh, at points where the ground state's bands lie at or near their edges, and where its own levels pointed to a narrower gap. So a place that symmetry doesn't fix is usually taken from those bands, and is only rough.", "The change that spin–orbit coupling makes to the gap is from HSE06 made self-consistent with it.", "Coordinates of k are in the reciprocal axes of the conventional cell."], "values": {"band_gap_eV": 4.79, "gap_type": "indirect", "valence_top_at": "near k = (0.5, 0.28, 0.2)", "conduction_bottom_at": "Γ", "least_direct_gap_eV": 4.92, "least_direct_gap_at": "Γ", "band_gap_with_spin_orbit_eV": 4.77, "least_direct_gap_with_spin_orbit_eV": 4.91}, "structure": {"cell": {"a": 10.483, "b": 4.094, "c": 17.985}, "sites": [["Rb", "4c", 0.0855, 0.25, 0.1619], ["Hg", "4c", 0.1474, 0.25, 0.5352], ["C", "4c", 0.1277, 0.25, 0.3745], ["C", "4c", 0.1163, 0.25, 0.6962], ["C", "4c", 0.1269, 0.25, 0.9684], ["O", "4c", 0.0362, 0.25, 0.9277], ["O", "4c", 0.0415, 0.25, 0.7457], ["O", "4c", 0.1869, 0.25, 0.3184], ["N", "4c", 0.0617, 0.25, 0.4295], ["N", "4c", 0.1969, 0.25, 0.6487], ["N", "4c", 0.2164, 0.25, 0.0096]], "relaxed_in": "r²SCAN", "starting_structure": "a calculated one from the Materials Cloud three-dimensional crystals database, as copied in the data set Massive Atomic Diversity"}, "ground_state": {"method": "r²SCAN", "program": "dft", "energy_above_hull_meV_per_atom": 188, "band_gap_eV": 3.77, "band_gap_with_spin_orbit_eV": 3.75, "magnetic_order": "none"}, "run_times": {"this_property": ["HSE06 single point with band energies (44 atoms, 10 k-points, bands at 8 k-points): 39 s on 32 vCPUs (AMD EPYC).", "HSE06 single point with band energies (44 atoms, 6 k-points, bands at 1 k-point): 23 s on 16 vCPUs (AMD EPYC).", "HSE06+SOC single point with band energies (44 atoms, 6 k-points, bands at 1 k-point): 1.8 min on 32 vCPUs (AMD EPYC).", "Together these used 86 vCPU-minutes."]}}